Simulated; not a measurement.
{"formula": "Rb3Cd2Br7", "space_group": "I4/mmm", "property": "spin–orbit splittings at the band edges", "method": {"name": "r²SCAN with spin–orbit coupling", "program": "dft", "known_error": "In our tests on 11 semiconductors with no atom heavier than tellurium, r²SCAN's split-off energies were typically 5% under the measured ones (in Carrier and Wei, arXiv:cond-mat/0403409), while its gaps are usually too narrow, and its spin splittings have had only one test against measurement (Sakano et al., arXiv:1205.3005)."}, "notes": ["The bands, and so the gap, were made self-consistent with spin–orbit coupling, with no atom moved.", "The crystal has an inversion, which with time reversal keeps every level twofold, so no band's spins are split.", "Coordinates of k are in the reciprocal axes of the conventional cell.", "The remaining notes are on the crystal's structure and ground state.", "The gap of a halide in r²SCAN+rVV10 is typically 25 to 35% too narrow, by our tests."], "values": {"r²SCAN_gap_without_the_coupling_eV": 2.23, "r²SCAN_gap_with_the_coupling_eV": 2.13, "valence_top_at": "zone-boundary point k = (0.5, 0.5, 0)", "conduction_bottom_at": "Γ", "valence_spin_splitting_meV": 0, "valence_spin_splitting_coefficient_α_eV_Å": 0, "conduction_spin_splitting_meV": 0, "conduction_spin_splitting_coefficient_α_eV_Å": 0}, "structure": {"cell": {"a": 5.462, "c": 27.522}, "sites": [["Rb", "2a", 0, 0, 0], ["Rb", "4e", 0, 0, 0.1783], ["Cd", "4e", 0, 0, 0.3985], ["Br", "2b", 0, 0, 0.5], ["Br", "4e", 0, 0, 0.3009], ["Br", "8g", 0, 0.5, 0.0947]], "relaxed_in": "r²SCAN+rVV10", "starting_structure": "a calculated one from the Alexandria database"}, "ground_state": {"method": "r²SCAN+rVV10", "program": "dft", "energy_above_hull_meV_per_atom": 33, "magnetic_order": "none"}, "notes_on_the_results": {"notes": ["Without the coupling, neither edge is a threefold level that lies clear of the other bands, so no split-off energy is given."]}, "run_times": {"this_property": ["r²SCAN single point, 2 runs (12 atoms): 6 s (25 k-points) and 10 s (100 k-points) on 4 vCPUs.", "r²SCAN single point with band energies, 3 runs (12 atoms, 25 k-points): from 9 s (bands at 10 k-points) to 18 s (bands at 38 k-points) on 4 vCPUs, summing to 40 s.", "r²SCAN+SOC single point with band energies (12 atoms, 25 k-points, with a search for the band edges over many further k-points): 10 s on 16 vCPUs (AMD EPYC).", "Together these used 6.4 vCPU-minutes."]}}